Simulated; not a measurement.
{"formula": "Ca5MnCl12", "space_group": "C2/m", "property": "electric field gradients and quadrupole couplings", "method": {"name": "r²SCAN+U+rVV10 (U = 1.7 eV on Mn)", "program": "dft", "known_error": "In our tests on 74 crystals, none a known magnet or with a U, 83 quadrupole couplings lay typically 10% from the measured ones, but small ones can be far off, and in four salts with nearly degenerate d orbitals Fe's Mössbauer splittings were mostly 1.6 to 3 times too large."}, "notes": ["The gradients are for atoms at rest. Vzz is the tensor's principal value of largest size. A coupling is the size of eQVzz/h, for the isotope's tabulated quadrupole moment Q (Stone, IAEA, INDC(NDS)-0833, 2021). A site's number counts its element's sites in the structure's order.", "The gradients are those of the magnetic state, whose order, uneven filling of the orbitals or slight distortion can give a site a gradient or an asymmetry that the structure's symmetry forbids. Where it makes a site's atoms differ, the largest is given. An NQR line leaves out the hyperfine field of that order, which would split it.", "The remaining notes are on the crystal's structure and ground state.", "In our tests on five chlorides and bromides, the gap in r²SCAN with a U was up to 1.5 eV too narrow.", "r²SCAN+U+rVV10 can choose the wrong magnetic order, or give one to a crystal that really has none."], "caution": "The crystal's structure or ground state is in some doubt; see the notes after the results.", "structure": {"cell": {"a": 6.953, "b": 12.043, "c": 11.685, "beta": 101.45}, "sites": [["Ca", "2a", 0, 0, 0], ["Ca", "4g", 0, 0.3334, 0], ["Ca", "4h", 0, 0.1667, 0.5], ["Mn", "2d", 0, 0.5, 0.5], ["Cl", "4i", 0.2255, 0, 0.6193], ["Cl", "4i", 0.3742, 0, 0.1237], ["Cl", "8j", 0.197, 0.3428, 0.6192], ["Cl", "8j", 0.1246, 0.1669, 0.8743]], "relaxed_in": "r²SCAN+U+rVV10 (U = 1.7 eV on Mn)", "starting_structure": "a calculated one from the Alexandria database"}, "values": {"sites": {"Ca1": {"Vzz_1e21_V_per_m2": 1.11, "asymmetry": 0.29, "isotope": "43Ca", "quadrupole_coupling_size_MHz": 1.1, "highest_NQR_line_MHz": 0.233}, "Ca2": {"Vzz_1e21_V_per_m2": 1.1, "asymmetry": 0.13, "isotope": "43Ca", "quadrupole_coupling_size_MHz": 1.09, "highest_NQR_line_MHz": 0.233}, "Ca3": {"Vzz_1e21_V_per_m2": 1.68, "asymmetry": 0.0, "isotope": "43Ca", "quadrupole_coupling_size_MHz": 1.66, "highest_NQR_line_MHz": 0.355}, "Mn": {"Vzz_1e21_V_per_m2": 1.42, "asymmetry": 0.0, "isotope": "55Mn", "quadrupole_coupling_size_MHz": 11.3, "highest_NQR_line_MHz": 3.4}, "Cl1": {"Vzz_1e21_V_per_m2": 3.65, "asymmetry": 0.62, "Vzz_axis": "at 19° to its shortest bond (to Mn)", "isotope": "35Cl", "quadrupole_coupling_size_MHz": 7.22, "highest_NQR_line_MHz": 3.83}, "Cl2": {"Vzz_1e21_V_per_m2": -1.53, "asymmetry": 0.04, "Vzz_axis": "at 58° to its shortest bond (to Ca)", "isotope": "35Cl", "quadrupole_coupling_size_MHz": 3.02, "highest_NQR_line_MHz": 1.51}, "Cl3": {"Vzz_1e21_V_per_m2": 3.66, "asymmetry": 0.62, "Vzz_axis": "at 19° to its shortest bond (to Mn)", "isotope": "35Cl", "quadrupole_coupling_size_MHz": 7.22, "highest_NQR_line_MHz": 3.83}, "Cl4": {"Vzz_1e21_V_per_m2": -1.08, "asymmetry": 0.06, "Vzz_axis": "at 58° to its shortest bond (to Ca)", "isotope": "35Cl", "quadrupole_coupling_size_MHz": 2.13, "highest_NQR_line_MHz": 1.07}}}, "ground_state": {"method": "r²SCAN+U+rVV10", "program": "dft", "energy_above_hull_meV_per_atom": 33, "magnetic_order": "ferromagnetic", "kind_of_order_is_decided_in_this_method": false}, "notes_on_the_results": {"notes": ["By Löwdin's projections, Cl1's p orbital along the axis of Vzz holds 1.84 electrons, and the two across it 1.87 each on average; Cl2's p orbital along the axis of Vzz holds 1.85 electrons, and the two across it 1.83 each on average; Cl3's p orbital along the axis of Vzz holds 1.84 electrons, and the two across it 1.87 each on average. These counts move charge from anions to cations, so they compare only between sites with like neighbours, and to about 0.03 electron. In our tests an imbalance of under 0.2 electron followed the gradient poorly.", "The remaining notes are on the crystal's structure and ground state.", "The magnetic order is undecided, since the lowest states are too close to rank with confidence."]}, "run_times": {"this_property": ["r²SCAN+U+rVV10 single point with electric field gradients (18 atoms, 96 k-points, spin-polarised): 68 s on 16 vCPUs (Intel Xeon).", "r²SCAN+U+rVV10 single point (18 atoms, 96 k-points, spin-polarised): 34 s on 16 vCPUs (AMD EPYC).", "Together these used 27 vCPU-minutes."]}}